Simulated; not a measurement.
{"reaction": "CdMe → Cd + Me", "what": "Loss of Me from methylcadmium as a radical, in the gas", "ligands": {"Me": "methyl"}, "about": "Each species is calculated as one uncharged molecule in vacuum, in its lowest form found, whatever its form in a real solid, liquid or vapour. Molecules are chosen to fill series, and some have never been made.", "series": ["Loss of Me from MMe as a radical, in the gas", "Loss of X from CdX as a radical, in the gas"], "method": {"program": "The DFT code, in Gaussian basis sets, with all electrons and scalar relativity (X2C).", "structures": "Shapes, conformers and spins were searched with the learned potential OrbMol-v2. The lowest few of each spin were then relaxed in PBE0-D3(BJ), which also gave the harmonic vibrations. That used x2c-TZVPPall on C and H, and the energies' basis on other atoms.", "energies": "Single points on those structures, each with a search for lower electronic states, in x2c-TZVPPall (quadruple zeta from K on) with added diffuse functions, and with no counterpoise correction. Open shells are unrestricted, and so is a singlet where that lowers it. Each species has the spin that is lowest in ωB97M-V, which is the main method. ωB97M(2) is a double hybrid.", "CCSD(T)": "On restricted Hartree–Fock orbitals, in x2c-TZVPPall, plus MP2's change on going to x2c-QZVPPall with added diffuse functions. Hf to Hg instead have cc-pwCVTZ-PP and cc-pwCVQZ-PP, with core potentials. The valence is correlated, with any shells just under it, and the rest is frozen. It isn't extrapolated to a complete basis.", "thermal_terms": "An ideal gas at 1 bar, of rigid rotors with PBE0-D3(BJ)'s unscaled harmonic vibrations. The entropy of modes under about 100 cm⁻¹ is damped by Grimme's formula. Only one conformer counts, so entropies and free energies of floppy molecules are rough. All the methods share these terms, and the spin–orbit shift.", "charges_and_bond_orders": "Intrinsic charges and spin populations come from the DFT code's own form of intrinsic atomic orbitals, and bond orders are Wiberg–Mayer indices in similar orbitals.", "spin_orbit_coupling": "Its shift is that of self-consistent two-component PBE0, in a triple-zeta basis with spin–orbit core potentials on heavy atoms. A light degenerate radical has its first-order lowering instead, and a free F, Cl or Br atom has its hydride's shift plus that lowering (an atom's from the DFT code's built-in PBE atom)."}, "check_against_measurements": "On 36 measured main-group bond enthalpies (nearly all to H, halogens or alkyls, and none of them to Ga or In), ωB97M-V is off by a mean of 10 kJ/mol (3.1%), and passes the marks that were set beforehand. Its changes between like molecules are 18% off, and 40 of the 40 clear ones have the right sign. The other methods' mean errors are PBE0-D3(BJ) 4.7% on 39, r²SCAN-D4 5.4% on 39, ωB97M(2) 3.3%, CCSD(T) 3.3% on 38. Cases that the two ωB97M functionals were probably fitted to don't count for those.", "check_of_the_search": "Of 139 random reactions that were searched again, with 2.5 times the effort and other random starts, 0 of 263 species and 2 of 32 saddles came out over 4 kJ/mol lower. The largest fall in a barrier was 41 kJ/mol (13%). The reaction enthalpies moved by a mean of 0.1 kJ/mol (0.04%). That leaves out 1 whose repeat hadn't ended.", "products_less_reactants": {"enthalpy_at_298_K_kJ_per_mol": {"ωB97M-V": 51.3, "PBE0-D3(BJ)": 51.3, "r²SCAN-D4": 48.5, "ωB97M(2)": 47.7, "CCSD(T)": 36.1}, "agreement": "The 5 values agree on its sign. They span 15 kJ/mol, or 30% of ωB97M-V's.", "its_parts_kJ_per_mol": {"ωB97M-V electronic energy": 56.8, "spin–orbit shift": 0.4, "PBE0-D3(BJ) zero-point energy": -10.8, "heating to 298 K": 4.9}, "PBE0-D3(BJ)_entropy_at_298_K_J_per_mol_K": 99, "ωB97M-V_Gibbs_energy_at_1_bar_kJ_per_mol": {"298 K": 22, "500 K": 2, "700 K": -19}, "D3(BJ)_dispersion's_part_of_PBE0's_value_kJ_per_mol": 4.2}, "the_broken_bond_in_PBE0-D3(BJ)": {"ligand": "Me", "distances_Å": {"Cd–C": 2.229}, "bond_order": 0.64, "relaxed_force_constant_N_per_m": 97, "ligand's_intrinsic_charge_e": -0.52, "ligand's_Bader_charge_e": -0.28, "electronic_energy_to_part_the_unrelaxed_fragments_kJ_per_mol": 78, "their_relaxation_afterwards_kJ_per_mol": {"the rest": 0, "the ligand": -22}}, "ceilings_on_the_rate": {"method": "A rough ceiling, as no path was searched: the equilibrium constant, times the rate at which the two products would rejoin if every collision of hard spheres 5 Å across did so, and at most kT/h. A barrier to rejoining, a change of spin or the need to line up makes the real rate lower, perhaps by powers of ten. It's the forward rate alone, in the high-pressure limit, so a small molecule at a reactor's pressure can be far slower, and a surface far faster. The rates aren't checked against measurements, and an error of 10 kJ/mol changes one 8-fold at 300 °C. The methods share their entropies, whose error can be tenfold too, and isn't in the spread.", "200 °C": {"log10_of_the_rate_per_s": {"ωB97M-V": 9.5, "PBE0-D3(BJ)": 9.5, "r²SCAN-D4": 9.9, "ωB97M(2)": 9.9, "CCSD(T)": 11.2}, "spread_across_methods_in_powers_of_ten": 1.7, "in_ωB97M-V": {"set_by": "the products' parting", "ΔH_kJ_per_mol": 52, "log10_of_the_prefactor_of_exp(−ΔH/RT)_per_s": 15.3}}, "300 °C": {"log10_of_the_rate_per_s": {"ωB97M-V": 10.5, "PBE0-D3(BJ)": 10.5, "r²SCAN-D4": 10.8, "ωB97M(2)": 10.8, "CCSD(T)": 11.9}, "spread_across_methods_in_powers_of_ten": 1.4, "in_ωB97M-V": {"set_by": "the products' parting", "ΔH_kJ_per_mol": 53, "log10_of_the_prefactor_of_exp(−ΔH/RT)_per_s": 15.3}}, "400 °C": {"log10_of_the_rate_per_s": {"ωB97M-V": 11.2, "PBE0-D3(BJ)": 11.2, "r²SCAN-D4": 11.4, "ωB97M(2)": 11.5, "CCSD(T)": 12.4}, "spread_across_methods_in_powers_of_ten": 1.2, "in_ωB97M-V": {"set_by": "the products' parting", "ΔH_kJ_per_mol": 53, "log10_of_the_prefactor_of_exp(−ΔH/RT)_per_s": 15.3}}}, "species": [{"species": "CdMe", "name": "methylcadmium", "formula": "CH3Cd", "spin": "doublet", "⟨S²⟩_in_ωB97M-V": 0.76, "starts_relaxed": {"by the learned potential": 16, "by DFT, until clearly higher": 3}, "in_PBE0-D3(BJ)": {"bonds_to_the_centre": [{"ligand": "Me", "count": 1, "distances_Å": {"Cd–C": 2.229}, "bond_order": 0.64, "relaxed_force_constant_N_per_m": 97, "ligand's_intrinsic_charge_e": -0.52}], "centre's_charge_e": {"intrinsic": 0.51, "Bader": 0.28}, "centre's_intrinsic_spin_population": 0.51, "dipole_moment_D": 0.07, "highest_filled_level_eV": -5.01, "orbital_gap_eV": 2.76, "zero_point_energy_kJ_per_mol": 89.0, "entropy_at_298_K_J_per_mol_K": 264, "strongest_harmonic_infrared_bands_[cm⁻¹,km/mol]": [[366, 5], [1044, 20], [1431, 5], [3060, 17], [3179, 13]], "atoms_Å": "Cd 0.000 0.000 0.000; C 0.387 0.814 -2.038; H -0.463 1.438 -2.310; H 1.306 1.396 -1.992; H 0.489 -0.031 -2.717"}}, {"species": "Cd", "name": "cadmium atom", "formula": "Cd", "spin": "singlet", "spins_tried": ["singlet", "triplet"], "in_PBE0-D3(BJ)": {"dipole_moment_D": 0.0, "highest_filled_level_eV": -6.33, "orbital_gap_eV": 5.69, "zero_point_energy_kJ_per_mol": 0.0, "entropy_at_298_K_J_per_mol_K": 168, "atoms_Å": "Cd 0.000 0.000 0.000"}}, {"species": "Me", "name": "methyl radical", "formula": "CH3", "smiles": "[CH3]", "spin": "doublet", "⟨S²⟩_in_ωB97M-V": 0.753}], "run_times": ["search over shapes, conformers and spins, with the learned potential OrbMol-v2, 2 runs (4 to 5 atoms): 14 s each on 4 vCPUs (AMD EPYC, Intel Xeon).", "PBE0-D3(BJ) relaxations and vibrations, in the DFT code, 3 runs (1 to 5 atoms): 10 to 61 s each on 4 vCPUs (AMD EPYC, Intel Xeon).", "single points in four functionals, with PBE0's charges and bond orders, in the DFT code, 3 runs (1 to 5 atoms): 14 to 35 s each on 4 vCPUs (AMD EPYC).", "PBE0 single points without and with spin–orbit coupling, in the DFT code, 3 runs (1 to 5 atoms): 3 to 6 s each on 4 vCPUs (AMD EPYC).", "CCSD(T) in a triple-zeta basis, and MP2 in a quadruple-zeta one, in the DFT code (5 atoms): 25 s on 8 vCPUs (AMD EPYC).", "CCSD(T) in a triple-zeta basis, and MP2 in a quadruple-zeta one, in the DFT code, 2 runs (1 to 4 atoms): 4 s each on 4 vCPUs (AMD EPYC).", "PBE0-D3(BJ) single points of the two unrelaxed fragments, in the DFT code (1 atoms): 4 s on 4 vCPUs (AMD EPYC)."]}